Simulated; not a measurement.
{"formula": "Ca2In2Bi3", "space_group": "C2/m", "property": "orbital make-up of the electronic states", "method": {"name": "r²SCAN+rVV10, with Löwdin's projections of the states", "program": "our DFT code", "known_error": "In our tests on 61 crystals, our DFT code and VASP agreed within 0.05 eV on a centre and 1 point on a share nine times in ten, but another choice of orbitals often changes a share by 10 to 60% of itself, and typically moves a centre by 0.1 eV, or by 0.3 for an early metal's d and 0.7 for a metal's p."}, "notes": ["Our DFT code projects the states on free atoms' orbitals, made orthogonal by Löwdin's method, and our own script averages over energy, so counts and shares are approximate.", "A shell's centre is the mean energy of the middle 80% of its filled states, over all its element's atoms, and its marks are the means around their 10% and 90% points. Its count includes its share of the bonds, so a formally empty shell has one too.", "Energies are from the Fermi level, and states are counted down to −17 eV. A shell may have gaps between its marks, so its centre is a mean and needn't be a level. Weight in a distant band can pull a mark far out, and the centre too.", "Densities of states are of both spins, and are converged to about 5%, except beside narrow peaks and in dips. Those at the Fermi level are averaged over about 0.1 eV, so beside a steep edge they take in its tail.", "The rest of the states lies in shells that aren't named, such as most elements' outer s, or in no orbital, as between the atoms. Most metals' empty p shells aren't projected on, so their neighbours' counts and shares take in part of that weight.", "The empty d shell of Ca is projected on for the shares, and not for the counts.", "The d shell of Ca is wide enough to take in part of the neighbours' states, so its weight at the Fermi level can be too high.", "These states are calculated without spin–orbit coupling, which would split Bi 6p and In 5p."], "structure": {"cell": {"a": 8.77, "b": 4.827, "c": 11.27, "beta": 105.34}, "sites": [["Ca", "4i", 0.3764, 0, 0.136], ["In", "4i", 0.126, 0, 0.4044], ["Bi", "2a", 0, 0, 0], ["Bi", "4i", 0.2305, 0, 0.6864]], "relaxed_in": "r²SCAN+rVV10", "starting_structure": "a calculated one from the Alexandria database"}, "values": {"filled_shells": {"In 5s": {"electrons_per_atom": 1.3, "centre_eV": -4.97, "lower_mark_eV": -8.4, "upper_mark_eV": -0.7}, "In 5p": {"electrons_per_atom": 1.7, "centre_eV": null, "lower_mark_eV": null, "upper_mark_eV": -0.9}, "Bi 6s": {"electrons_per_atom": 1.8, "centre_eV": -10.71, "lower_mark_eV": -11.7, "upper_mark_eV": -7.4}, "Bi 6p": {"electrons_per_atom": 4.0, "centre_eV": -2.05, "lower_mark_eV": -4.9, "upper_mark_eV": -0.6}}, "states_at_the_fermi_level_per_eV_per_atom": 0.22, "mean_states_per_eV_per_atom_in_ranges_from_the_fermi_level": {"−1.5 to 0 eV": 0.61, "−0.3 to 0 eV": 0.3, "0 to 0.3 eV": 0.16, "0 to 1.5 eV": 0.3}, "shares_at_the_fermi_level_percent": {"Bi 6p": 37, "In 5s": 27, "In 5p": 20, "Ca 3d": 7, "Bi 6s": 4, "the rest": 5}, "states_at_the_fermi_level_per_eV_per_atom_of_its_element": {"Ca 3d": 0.053, "In 5s": 0.21, "In 5p": 0.16, "Bi 6s": 0.019, "Bi 6p": 0.19}}, "ground_state": {"method": "r²SCAN+rVV10", "program": "our DFT code", "energy_above_hull_meV_per_atom": 84, "magnetic_order": "none"}, "notes_on_the_results": {"notes": ["Part of In 5p lies far down, among the s bands, which pull its lower mark down to −11.2 eV, and can pull its centre too, which comes out at −3.94 eV, so neither is given as a value.", "Within 1.5 eV of the Fermi level the density of states, per eV and atom and averaged over about 0.1 eV, is highest (0.82) at −0.70 eV. Within 1.5 eV of the Fermi level it is lowest (0.13) at +0.25 eV.", "The remaining notes are on the crystal's structure and ground state.", "Spin–orbit coupling takes the ground state's density of states at the Fermi level from 0.22 to 0.30 per eV per atom."]}, "run_times": {"this_property": ["Our DFT code, r²SCAN+rVV10 single point with density of states, 2 runs (7 atoms, 9×9×9 k-mesh, 16×16×16 k-mesh for the density of states): 85 to 92 s each on 16 vCPUs (AMD EPYC).", "Of these, the runs added for the analysis of the shells (methods run: r²SCAN+rVV10) used 25 vCPU-minutes.", "Of these, the runs added for the analysis of the Fermi level (methods run: r²SCAN+rVV10) used 23 vCPU-minutes.", "A calculation may also rest on runs that weren't added for it."]}}